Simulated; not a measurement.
{"material": "amorphous Al₀.₇Be₀.₃O₁.₃₅ on 4H-SiC", "family": "amorphous insulators on GaN and silicon carbide", "design": {"channel": "4H-SiC", "host": "Al", "guest": "Be", "share": 0.3, "nitrogen": 0}, "what": "one periodic stack of amorphous Al₀.₇Be₀.₃O₁.₃₅ and 4H-SiC(0001), with two interfaces", "formula": "Al36Be15C120H24O81Si120", "method": "Quenched from the melt with the learned potential PET-MAD, and partly relaxed in r²SCAN with the channel's inner planes held. The barriers use this stack's line-up, HSE06 edges for the channel, and dielectric-dependent PBE0 edges for the vibrating glass. The channel is two mirrored halves, whose backs are capped with hydrogen and face each other across a gap.", "check_against_measurements": {"summary": "Barriers for holes were compared with 18 photoemission values from three groups, mostly of simple oxides on GaN. A change of insulator within one group's values was 0.63 eV off, against 1.03 eV for predicting no change, but among the metal oxides alone it was hardly better than predicting no change. Barriers for electrons failed the same check (1.6 eV off, no better than no change), and oxynitrides, the interface's own dipole and the other properties are unchecked.", "properties": {"barrier for holes": {"bar": "missed, with an error in a change of 0.63 eV, where 0.5 was allowed and predicting no change gives 1.03", "least_change_taken_as_resolved": "0.65 eV"}}, "failed": {"barrier for electrons": "an error in a change of 1.63 eV, against a bar of 0.50 and 1.60 for predicting no change"}}, "known_limit": "Against 12 measured cases on GaN and SiC, ten of this method's conduction edges were within about 0.8 eV, as often high as low. MgO's was about 3 eV too low, and that of an oxide of Al and Ti 1.5 eV too high. So a change in the barrier for electrons between insulators was no better than predicting none.", "caveats": ["By our own rule, a cell is partly crystallised if its cations' strongest Bragg peak is over half a perfect crystal's. Glassy ones have 0.15 to 0.4 of it, and some lie between.", "The hybrid's gaps of these glasses can miss those of real films by about 2 eV either way. Silica's is 9.9 eV against a measured 8.9 (Afanas'ev and Stesmans, 2000), and MgO's barriers on GaN are 2.3 eV for holes and 0.1 for electrons, against a measured 1.2 and 2.8 (Supardan and colleagues, 2019)."], "against_photoemission": "This very pair wasn't compared. In the check's Al₂O₃ on 4H-SiC, the insulator's conduction edge over the channel's valence edge is 0.82 eV below one group's measured value, and the barrier for holes is 0.71 eV above one group's measured value. This design may miss by another amount.", "quench_ps": 13.8, "partly_crystallised": false, "strongest_bragg_peak_of_the_cations": 0.158, "barriers_ev": {"electrons": 1.153, "holes": 3.179}, "r2scan_gap_at_one_k_point_ev": 2.571, "largest_force_left_ev_angstrom": 0.087, "structure_from_learned_potential": {"lattice_angstrom": [[9.228, 5.328, 0.0], [-9.228, 5.328, 0.0], [0.0, 0.0, 44.516]], "sites_fractional": [["Si", 0.007, 0.5051, 0.6171], ["Si", 0.1641, 0.8348, 0.6145], ["Si", 0.9986, 0.0013, 0.6175], ["Si", 0.1697, 0.3372, 0.616], ["Si", 0.3364, 0.6687, 0.6129], ["Si", 0.3369, 0.1705, 0.6151], ["Si", 0.5038, 0.5007, 0.6165], ["Si", 0.6643, 0.8393, 0.6177], ["Si", 0.4968, 0.9955, 0.6132], ["Si", 0.6688, 0.329, 0.6172], ["Si", 0.8423, 0.6711, 0.6186], ["Si", 0.8387, 0.1718, 0.6151], ["C", 0.1678, 0.6696, 0.601], ["C", 0.3318, 0.0017, 0.601], ["C", 0.1683, 0.1685, 0.6029], ["C", 0.3376, 0.5015, 0.601], ["C", 0.5008, 0.8334, 0.5996], ["C", 0.505, 0.3342, 0.6018], ["C", 0.6717, 0.6716, 0.6045], ["C", 0.8334, 0.0017, 0.6023], ["C", 0.6662, 0.1649, 0.6018], ["C", 0.8354, 0.4988, 0.6039], ["C", 0.0006, 0.8363, 0.6014], ["C", 0.0048, 0.3393, 0.6013], ["Si", 0.166, 0.6666, 0.5587], ["Si", 0.3325, 0.0003, 0.5586], ["Si", 0.1666, 0.1669, 0.5597], ["Si", 0.3343, 0.5001, 0.5589], ["Si", 0.5006, 0.8333, 0.5581], ["Si", 0.5011, 0.3335, 0.5592], ["Si", 0.6681, 0.6683, 0.5604], ["Si", 0.8331, 0.9998, 0.5597], ["Si", 0.6666, 0.1668, 0.5591], ["Si", 0.8334, 0.4995, 0.5601], ["Si", 0.9996, 0.8338, 0.5593], ["Si", 0.001, 0.3349, 0.5592], ["C", 0.1667, 0.5, 0.545], ["C", 0.3333, 0.8333, 0.545], ["C", 0.1667, 1.0, 0.545], ["C", 0.3333, 0.3333, 0.545], ["C", 0.5, 0.6667, 0.545], ["C", 0.5, 0.1667, 0.545], ["C", 0.6667, 0.5, 0.545], ["C", 0.8333, 0.8333, 0.545], ["C", 0.6667, 1.0, 0.545], ["C", 0.8333, 0.3333, 0.545], ["C", 0.0, 0.6667, 0.545], ["C", 0.0, 0.1667, 0.545], ["Si", 0.1667, 0.5, 0.5025], ["Si", 0.3333, 0.8333, 0.5025], ["Si", 0.1667, 1.0, 0.5025], ["Si", 0.3333, 0.3333, 0.5025], ["Si", 0.5, 0.6667, 0.5025], ["Si", 0.5, 0.1667, 0.5025], ["Si", 0.6667, 0.5, 0.5025], ["Si", 0.8333, 0.8333, 0.5025], ["Si", 0.6667, 1.0, 0.5025], ["Si", 0.8333, 0.3333, 0.5025], ["Si", 0.0, 0.6667, 0.5025], ["Si", 0.0, 0.1667, 0.5025], ["C", 0.1667, 0.6667, 0.4883], ["C", 0.3333, 0.0, 0.4883], ["C", 0.1667, 0.1667, 0.4883], ["C", 0.3333, 0.5, 0.4883], ["C", 0.5, 0.8333, 0.4883], ["C", 0.5, 0.3333, 0.4883], ["C", 0.6667, 0.6667, 0.4883], ["C", 0.8333, 0.0, 0.4883], ["C", 0.6667, 0.1667, 0.4883], ["C", 0.8333, 0.5, 0.4883], ["C", 0.0, 0.8333, 0.4883], ["C", 0.0, 0.3333, 0.4883], ["Si", 0.1667, 0.6667, 0.4459], ["Si", 0.3333, 0.0, 0.4459], ["Si", 0.1667, 0.1667, 0.4459], ["Si", 0.3333, 0.5, 0.4459], ["Si", 0.5, 0.8333, 0.4459], ["Si", 0.5, 0.3333, 0.4459], ["Si", 0.6667, 0.6667, 0.4459], ["Si", 0.8333, 0.0, 0.4459], ["Si", 0.6667, 0.1667, 0.4459], ["Si", 0.8333, 0.5, 0.4459], ["Si", 0.0, 0.8333, 0.4459], ["Si", 0.0, 0.3333, 0.4459], ["C", 1.0, 0.5, 0.4319], ["C", 0.1667, 0.8333, 0.4319], ["C", 0.0, 0.0, 0.4319], ["C", 0.1667, 0.3333, 0.4319], ["C", 0.3333, 0.6667, 0.4319], ["C", 0.3333, 0.1667, 0.4319], ["C", 0.5, 0.5, 0.4319], ["C", 0.6667, 0.8333, 0.4319], ["C", 0.5, 1.0, 0.4319], ["C", 0.6667, 0.3333, 0.4319], ["C", 0.8333, 0.6667, 0.4319], ["C", 0.8333, 0.1667, 0.4319], ["Si", 1.0, 0.5, 0.3894], ["Si", 0.1667, 0.8333, 0.3894], ["Si", 0.0, 0.0, 0.3894], ["Si", 0.1667, 0.3333, 0.3894], ["Si", 0.3333, 0.6667, 0.3894], ["Si", 0.3333, 0.1667, 0.3894], ["Si", 0.5, 0.5, 0.3894], ["Si", 0.6667, 0.8333, 0.3894], ["Si", 0.5, 1.0, 0.3894], ["Si", 0.6667, 0.3333, 0.3894], ["Si", 0.8333, 0.6667, 0.3894], ["Si", 0.8333, 0.1667, 0.3894], ["C", 0.1667, 0.6667, 0.3752], ["C", 0.3333, 0.0, 0.3752], ["C", 0.1667, 0.1667, 0.3752], ["C", 0.3333, 0.5, 0.3752], ["C", 0.5, 0.8333, 0.3752], ["C", 0.5, 0.3333, 0.3752], ["C", 0.6667, 0.6667, 0.3752], ["C", 0.8333, 0.0, 0.3752], ["C", 0.6667, 0.1667, 0.3752], ["C", 0.8333, 0.5, 0.3752], ["C", 0.0, 0.8333, 0.3752], ["C", 0.0, 0.3333, 0.3752], ["H", 0.1667, 0.6667, 0.3512], ["H", 0.3333, 0.0, 0.3512], ["H", 0.1667, 0.1667, 0.3512], ["H", 0.3333, 0.5, 0.3512], ["H", 0.5, 0.8333, 0.3512], ["H", 0.5, 0.3333, 0.3512], ["H", 0.6667, 0.6667, 0.3512], ["H", 0.8333, 0.0, 0.3512], ["H", 0.6667, 0.1667, 0.3512], ["H", 0.8333, 0.5, 0.3512], ["H", 0.0, 0.8333, 0.3512], ["H", 0.0, 0.3333, 0.3512], ["Si", 0.0025, 0.5045, 0.0004], ["Si", 0.1615, 0.836, 0.0018], ["Si", 0.998, 0.0039, 0.9996], ["Si", 0.1613, 0.3304, 0.9992], ["Si", 0.3295, 0.6679, 0.0004], ["Si", 0.3288, 0.1692, 0.0025], ["Si", 0.502, 0.5041, 0.999], ["Si", 0.663, 0.8362, 0.0003], ["Si", 0.499, 0.0025, 0.9987], ["Si", 0.6597, 0.3317, 0.9985], ["Si", 0.8288, 0.6678, 0.0015], ["Si", 0.8324, 0.1791, 0.9975], ["C", 0.1652, 0.6695, 0.015], ["C", 0.3323, 0.0024, 0.0138], ["C", 0.1632, 0.168, 0.0154], ["C", 0.3323, 0.5001, 0.0123], ["C", 0.4961, 0.8354, 0.0138], ["C", 0.4992, 0.3372, 0.0139], ["C", 0.6634, 0.6685, 0.0148], ["C", 0.8309, 0.0073, 0.0121], ["C", 0.664, 0.1696, 0.0133], ["C", 0.8303, 0.4987, 0.0126], ["C", 0.9947, 0.8354, 0.0147], ["C", 0.9996, 0.3373, 0.0138], ["Si", 0.1665, 0.6668, 0.057], ["Si", 0.3335, 0.0003, 0.0566], ["Si", 0.1658, 0.1669, 0.0571], ["Si", 0.3333, 0.4998, 0.0559], ["Si", 0.4994, 0.8341, 0.0563], ["Si", 0.5004, 0.3345, 0.0566], ["Si", 0.6656, 0.6667, 0.0569], ["Si", 0.8331, 0.002, 0.0556], ["Si", 0.6665, 0.1673, 0.056], ["Si", 0.8326, 0.499, 0.0561], ["Si", 0.9989, 0.8339, 0.0569], ["Si", 0.9998, 0.3335, 0.0563], ["C", 0.1667, 0.5, 0.0706], ["C", 0.3333, 0.8333, 0.0706], ["C", 0.1667, 1.0, 0.0706], ["C", 0.3333, 0.3333, 0.0706], ["C", 0.5, 0.6667, 0.0706], ["C", 0.5, 0.1667, 0.0706], ["C", 0.6667, 0.5, 0.0706], ["C", 0.8333, 0.8333, 0.0706], ["C", 0.6667, 1.0, 0.0706], ["C", 0.8333, 0.3333, 0.0706], ["C", 0.0, 0.6667, 0.0706], ["C", 0.0, 0.1667, 0.0706], ["Si", 0.1667, 0.5, 0.1131], ["Si", 0.3333, 0.8333, 0.1131], ["Si", 0.1667, 1.0, 0.1131], ["Si", 0.3333, 0.3333, 0.1131], ["Si", 0.5, 0.6667, 0.1131], ["Si", 0.5, 0.1667, 0.1131], ["Si", 0.6667, 0.5, 0.1131], ["Si", 0.8333, 0.8333, 0.1131], ["Si", 0.6667, 1.0, 0.1131], ["Si", 0.8333, 0.3333, 0.1131], ["Si", 0.0, 0.6667, 0.1131], ["Si", 0.0, 0.1667, 0.1131], ["C", 0.1667, 0.6667, 0.1273], ["C", 0.3333, 0.0, 0.1273], ["C", 0.1667, 0.1667, 0.1273], ["C", 0.3333, 0.5, 0.1273], ["C", 0.5, 0.8333, 0.1273], ["C", 0.5, 0.3333, 0.1273], ["C", 0.6667, 0.6667, 0.1273], ["C", 0.8333, 0.0, 0.1273], ["C", 0.6667, 0.1667, 0.1273], ["C", 0.8333, 0.5, 0.1273], ["C", 0.0, 0.8333, 0.1273], ["C", 0.0, 0.3333, 0.1273], ["Si", 0.1667, 0.6667, 0.1697], ["Si", 0.3333, 0.0, 0.1697], ["Si", 0.1667, 0.1667, 0.1697], ["Si", 0.3333, 0.5, 0.1697], ["Si", 0.5, 0.8333, 0.1697], ["Si", 0.5, 0.3333, 0.1697], ["Si", 0.6667, 0.6667, 0.1697], ["Si", 0.8333, 0.0, 0.1697], ["Si", 0.6667, 0.1667, 0.1697], ["Si", 0.8333, 0.5, 0.1697], ["Si", 0.0, 0.8333, 0.1697], ["Si", 0.0, 0.3333, 0.1697], ["C", 1.0, 0.5, 0.1837], ["C", 0.1667, 0.8333, 0.1837], ["C", 0.0, 0.0, 0.1837], ["C", 0.1667, 0.3333, 0.1837], ["C", 0.3333, 0.6667, 0.1837], ["C", 0.3333, 0.1667, 0.1837], ["C", 0.5, 0.5, 0.1837], ["C", 0.6667, 0.8333, 0.1837], ["C", 0.5, 1.0, 0.1837], ["C", 0.6667, 0.3333, 0.1837], ["C", 0.8333, 0.6667, 0.1837], ["C", 0.8333, 0.1667, 0.1837], ["Si", 1.0, 0.5, 0.2262], ["Si", 0.1667, 0.8333, 0.2262], ["Si", 0.0, 0.0, 0.2262], ["Si", 0.1667, 0.3333, 0.2262], ["Si", 0.3333, 0.6667, 0.2262], ["Si", 0.3333, 0.1667, 0.2262], ["Si", 0.5, 0.5, 0.2262], ["Si", 0.6667, 0.8333, 0.2262], ["Si", 0.5, 1.0, 0.2262], ["Si", 0.6667, 0.3333, 0.2262], ["Si", 0.8333, 0.6667, 0.2262], ["Si", 0.8333, 0.1667, 0.2262], ["C", 0.1667, 0.6667, 0.2404], ["C", 0.3333, 0.0, 0.2404], ["C", 0.1667, 0.1667, 0.2404], ["C", 0.3333, 0.5, 0.2404], ["C", 0.5, 0.8333, 0.2404], ["C", 0.5, 0.3333, 0.2404], ["C", 0.6667, 0.6667, 0.2404], ["C", 0.8333, 0.0, 0.2404], ["C", 0.6667, 0.1667, 0.2404], ["C", 0.8333, 0.5, 0.2404], ["C", 0.0, 0.8333, 0.2404], ["C", 0.0, 0.3333, 0.2404], ["H", 0.1667, 0.6667, 0.2644], ["H", 0.3333, 0.0, 0.2644], ["H", 0.1667, 0.1667, 0.2644], ["H", 0.3333, 0.5, 0.2644], ["H", 0.5, 0.8333, 0.2644], ["H", 0.5, 0.3333, 0.2644], ["H", 0.6667, 0.6667, 0.2644], ["H", 0.8333, 0.0, 0.2644], ["H", 0.6667, 0.1667, 0.2644], ["H", 0.8333, 0.5, 0.2644], ["H", 0.0, 0.8333, 0.2644], ["H", 0.0, 0.3333, 0.2644], ["O", 0.5471, 0.8488, 0.791], ["Al", 0.2634, 0.3743, 0.885], ["Be", 0.9698, 0.2864, 0.7241], ["O", 0.83, 0.5983, 0.8124], ["O", 0.6936, 0.155, 0.9033], ["Be", 0.2088, 0.1743, 0.8262], ["O", 0.011, 0.1743, 0.7193], ["Al", 0.9698, 0.9268, 0.8999], ["O", 0.5144, 0.0604, 0.8215], ["O", 0.9541, 0.3977, 0.9089], ["O", 0.1637, 0.7264, 0.7075], ["O", 0.8005, 0.4954, 0.8724], ["O", 0.4727, 0.1936, 0.915], ["O", 0.5022, 0.4774, 0.6524], ["O", 0.8359, 0.2368, 0.8564], ["O", 0.9638, 0.8233, 0.8677], ["Be", 0.9297, 0.942, 0.6835], ["Al", 0.2893, 0.7925, 0.8787], ["O", 0.3103, 0.3029, 0.9181], ["Al", 0.9149, 0.4873, 0.7336], ["O", 0.0089, 0.6904, 0.9189], ["Al", 0.695, 0.5319, 0.8417], ["Al", 0.1902, 0.5856, 0.8348], ["O", 0.8487, 0.1963, 0.6505], ["Be", 0.4146, 0.35, 0.847], ["O", 0.3014, 0.5733, 0.8054], ["O", 0.4653, 0.9667, 0.6497], ["Al", 0.9138, 0.5164, 0.7908], ["O", 0.5433, 0.106, 0.7463], ["Al", 0.4257, 0.3445, 0.741], ["O", 0.4695, 0.8291, 0.7003], ["O", 0.0096, 0.461, 0.8159], ["O", 0.7752, 0.8486, 0.6979], ["O", 0.842, 0.8704, 0.8125], ["Al", 0.3637, 0.7521, 0.7886], ["Al", 0.3611, 0.0558, 0.7388], ["O", 0.5236, 0.3695, 0.7092], ["O", 0.6848, 0.6823, 0.8599], ["Al", 0.8145, 0.8638, 0.8516], ["O", 0.3584, 0.456, 0.7566], ["O", 0.3463, 0.3237, 0.8125], ["O", 0.226, 0.9118, 0.7601], ["Al", 0.4624, 0.3217, 0.9417], ["O", 0.1116, 0.6363, 0.8691], ["O", 0.833, 0.7894, 0.9209], ["O", 0.8335, 0.2225, 0.9612], ["Al", 0.5121, 0.3414, 0.6716], ["O", 0.2616, 0.5464, 0.7046], ["O", 0.3086, 0.6611, 0.9635], ["Al", 0.4036, 0.4947, 0.7956], ["O", 0.8767, 0.3453, 0.7065], ["O", 0.0621, 0.1764, 0.8215], ["O", 0.3253, 0.1853, 0.9656], ["O", 0.8811, 0.6782, 0.6538], ["Al", 0.7592, 0.0712, 0.8767], ["O", 0.6278, 0.8517, 0.6531], ["Al", 0.23, 0.5068, 0.7427], ["O", 0.4253, 0.4802, 0.8653], ["O", 0.8096, 0.6609, 0.9648], ["Al", 0.1473, 0.6922, 0.9436], ["O", 0.5103, 0.0124, 0.9621], ["Al", 0.9352, 0.0461, 0.7961], ["Be", 0.92, 0.734, 0.9395], ["Al", 0.1665, 0.1655, 0.945], ["O", 0.6679, 0.9271, 0.851], ["O", 0.0167, 0.0165, 0.9635], ["O", 0.3591, 0.1676, 0.6533], ["Al", 0.9634, 0.6637, 0.8802], ["Be", 0.47, 0.8221, 0.6644], ["O", 0.5213, 0.5049, 0.96], ["Al", 0.3088, 0.1135, 0.8917], ["O", 0.9932, 0.0008, 0.6532], ["O", 0.0198, 0.5134, 0.9626], ["O", 0.2773, 0.1655, 0.7364], ["O", 0.3901, 0.022, 0.7023], ["Al", 0.597, 0.1539, 0.9369], ["O", 0.8224, 0.1232, 0.8031], ["Al", 0.0842, 0.0744, 0.7313], ["Be", 0.3119, 0.7183, 0.7121], ["Be", 0.5319, 0.0025, 0.7126], ["O", 0.2569, 0.7791, 0.8177], ["O", 0.6578, 0.3096, 0.6562], ["O", 0.0456, 0.4102, 0.7478], ["Be", 0.1568, 0.9785, 0.7812], ["O", 0.2978, 0.7713, 0.9171], ["Be", 0.0997, 0.4743, 0.8892], ["Al", 0.6341, 0.9973, 0.814], ["O", 0.6797, 0.0615, 0.6969], ["Al", 0.3671, 0.6535, 0.9269], ["O", 0.04, 0.0173, 0.7697], ["O", 0.1687, 0.8423, 0.6526], ["Al", 0.9743, 0.283, 0.8286], ["O", 0.1749, 0.358, 0.652], ["O", 0.3788, 0.7094, 0.8623], ["O", 0.1293, 0.4019, 0.8591], ["Al", 0.0211, 0.6827, 0.6783], ["O", 0.8863, 0.0118, 0.8817], ["O", 0.3079, 0.9632, 0.8695], ["Al", 0.8443, 0.7517, 0.7191], ["O", 0.1446, 0.3071, 0.9629], ["O", 0.8844, 0.61, 0.7088], ["O", 0.5588, 0.3504, 0.8375], ["Al", 0.1961, 0.5126, 0.6686], ["Al", 0.6678, 0.6982, 0.9417], ["O", 0.6268, 0.3144, 0.9603], ["O", 0.3381, 0.673, 0.6502], ["Al", 0.7564, 0.7003, 0.7915], ["Al", 0.5171, 0.6685, 0.871], ["O", 0.1449, 0.8236, 0.9657], ["Be", 0.1568, 0.7483, 0.745], ["O", 0.0412, 0.5339, 0.6552], ["O", 0.7878, 0.3858, 0.7646], ["O", 0.2231, 0.0381, 0.8131], ["Be", 0.6285, 0.2609, 0.7599], ["O", 0.0152, 0.6341, 0.7617], ["O", 0.6489, 0.8186, 0.9643], ["O", 0.2733, 0.2131, 0.863], ["O", 0.2333, 0.4979, 0.9085], ["O", 0.5358, 0.6874, 0.9123], ["Al", 0.8053, 0.3357, 0.8842], ["Al", 0.3305, 0.9682, 0.8279], ["Be", 0.4898, 0.3125, 0.805], ["Be", 0.9482, 0.3642, 0.944], ["O", 0.7745, 0.7165, 0.7544], ["O", 0.1435, 0.0387, 0.9131], ["O", 0.0218, 0.9151, 0.7092], ["O", 0.516, 0.3099, 0.7717], ["Al", 0.3287, 0.9935, 0.6666], ["Al", 0.7614, 0.2286, 0.6789], ["O", 0.5839, 0.5815, 0.8064], ["Be", 0.6709, 0.9059, 0.6893], ["O", 0.2924, 0.6969, 0.7518]]}, "structure_after_r2scan": {"lattice_angstrom": [[9.228, 5.328, 0.0], [-9.228, 5.328, 0.0], [0.0, 0.0, 44.516]], "sites_fractional": [["Si", 0.0078, 0.5037, 0.6169], ["Si", 0.1654, 0.834, 0.6147], ["Si", 0.9995, 0.0004, 0.6174], ["Si", 0.1704, 0.3363, 0.6158], ["Si", 0.3373, 0.6678, 0.6129], ["Si", 0.3377, 0.1696, 0.615], ["Si", 0.505, 0.4999, 0.6166], ["Si", 0.6655, 0.8381, 0.6173], ["Si", 0.4982, 0.995, 0.6132], ["Si", 0.6701, 0.3285, 0.6169], ["Si", 0.8437, 0.6701, 0.6186], ["Si", 0.8396, 0.1713, 0.6148], ["C", 0.169, 0.6691, 0.6011], ["C", 0.333, 0.0011, 0.601], ["C", 0.1691, 0.1678, 0.6029], ["C", 0.3388, 0.5009, 0.6011], ["C", 0.5016, 0.8327, 0.5997], ["C", 0.5056, 0.3334, 0.6018], ["C", 0.6727, 0.6707, 0.6046], ["C", 0.8344, 0.0012, 0.6022], ["C", 0.667, 0.1642, 0.6016], ["C", 0.8362, 0.4982, 0.6038], ["C", 0.0017, 0.8356, 0.6015], ["C", 0.0056, 0.3382, 0.601], ["Si", 0.1663, 0.6667, 0.5588], ["Si", 0.3325, 0.0001, 0.5587], ["Si", 0.1668, 0.1667, 0.5597], ["Si", 0.3345, 0.4999, 0.559], ["Si", 0.5006, 0.833, 0.5582], ["Si", 0.5012, 0.3333, 0.5592], ["Si", 0.6683, 0.668, 0.5605], ["Si", 0.8332, 0.9996, 0.5597], ["Si", 0.6666, 0.1664, 0.5591], ["Si", 0.8337, 0.4993, 0.5601], ["Si", 0.9998, 0.8337, 0.5594], ["Si", 0.0012, 0.3348, 0.5591], ["C", 0.1667, 0.5, 0.545], ["C", 0.3333, 0.8333, 0.545], ["C", 0.1667, 1.0, 0.545], ["C", 0.3333, 0.3333, 0.545], ["C", 0.5, 0.6667, 0.545], ["C", 0.5, 0.1667, 0.545], ["C", 0.6667, 0.5, 0.545], ["C", 0.8333, 0.8333, 0.545], ["C", 0.6667, 1.0, 0.545], ["C", 0.8333, 0.3333, 0.545], ["C", 0.0, 0.6667, 0.545], ["C", 0.0, 0.1667, 0.545], ["Si", 0.1667, 0.5, 0.5025], ["Si", 0.3333, 0.8333, 0.5025], ["Si", 0.1667, 1.0, 0.5025], ["Si", 0.3333, 0.3333, 0.5025], ["Si", 0.5, 0.6667, 0.5025], ["Si", 0.5, 0.1667, 0.5025], ["Si", 0.6667, 0.5, 0.5025], ["Si", 0.8333, 0.8333, 0.5025], ["Si", 0.6667, 1.0, 0.5025], ["Si", 0.8333, 0.3333, 0.5025], ["Si", 0.0, 0.6667, 0.5025], ["Si", 0.0, 0.1667, 0.5025], ["C", 0.1667, 0.6667, 0.4883], ["C", 0.3333, 0.0, 0.4883], ["C", 0.1667, 0.1667, 0.4883], ["C", 0.3333, 0.5, 0.4883], ["C", 0.5, 0.8333, 0.4883], ["C", 0.5, 0.3333, 0.4883], ["C", 0.6667, 0.6667, 0.4883], ["C", 0.8333, 0.0, 0.4883], ["C", 0.6667, 0.1667, 0.4883], ["C", 0.8333, 0.5, 0.4883], ["C", 0.0, 0.8333, 0.4883], ["C", 0.0, 0.3333, 0.4883], ["Si", 0.1667, 0.6667, 0.4459], ["Si", 0.3333, 0.0, 0.4459], ["Si", 0.1667, 0.1667, 0.4459], ["Si", 0.3333, 0.5, 0.4459], ["Si", 0.5, 0.8333, 0.4459], ["Si", 0.5, 0.3333, 0.4459], ["Si", 0.6667, 0.6667, 0.4459], ["Si", 0.8333, 0.0, 0.4459], ["Si", 0.6667, 0.1667, 0.4459], ["Si", 0.8333, 0.5, 0.4459], ["Si", 0.0, 0.8333, 0.4459], ["Si", 0.0, 0.3333, 0.4459], ["C", 1.0, 0.5, 0.4319], ["C", 0.1667, 0.8333, 0.4319], ["C", 0.0, 0.0, 0.4319], ["C", 0.1667, 0.3333, 0.4319], ["C", 0.3333, 0.6667, 0.4319], ["C", 0.3333, 0.1667, 0.4319], ["C", 0.5, 0.5, 0.4319], ["C", 0.6667, 0.8333, 0.4319], ["C", 0.5, 1.0, 0.4319], ["C", 0.6667, 0.3333, 0.4319], ["C", 0.8333, 0.6667, 0.4319], ["C", 0.8333, 0.1667, 0.4319], ["Si", 1.0, 0.5, 0.3894], ["Si", 0.1667, 0.8333, 0.3894], ["Si", 0.0, 0.0, 0.3894], ["Si", 0.1667, 0.3333, 0.3894], ["Si", 0.3333, 0.6667, 0.3894], ["Si", 0.3333, 0.1667, 0.3894], ["Si", 0.5, 0.5, 0.3894], ["Si", 0.6667, 0.8333, 0.3894], ["Si", 0.5, 1.0, 0.3894], ["Si", 0.6667, 0.3333, 0.3894], ["Si", 0.8333, 0.6667, 0.3894], ["Si", 0.8333, 0.1667, 0.3894], ["C", 0.1667, 0.6667, 0.3752], ["C", 0.3333, 0.0, 0.3752], ["C", 0.1667, 0.1667, 0.3752], ["C", 0.3333, 0.5, 0.3752], ["C", 0.5, 0.8333, 0.3752], ["C", 0.5, 0.3333, 0.3752], ["C", 0.6667, 0.6667, 0.3752], ["C", 0.8333, 0.0, 0.3752], ["C", 0.6667, 0.1667, 0.3752], ["C", 0.8333, 0.5, 0.3752], ["C", 0.0, 0.8333, 0.3752], ["C", 0.0, 0.3333, 0.3752], ["H", 0.1667, 0.6667, 0.3512], ["H", 0.3333, 0.0, 0.3512], ["H", 0.1667, 0.1667, 0.3512], ["H", 0.3333, 0.5, 0.3512], ["H", 0.5, 0.8333, 0.3512], ["H", 0.5, 0.3333, 0.3512], ["H", 0.6667, 0.6667, 0.3512], ["H", 0.8333, 0.0, 0.3512], ["H", 0.6667, 0.1667, 0.3512], ["H", 0.8333, 0.5, 0.3512], ["H", 0.0, 0.8333, 0.3512], ["H", 0.0, 0.3333, 0.3512], ["Si", 0.0017, 0.5006, 0.0004], ["Si", 0.1617, 0.8321, 0.0013], ["Si", 0.9973, 0.9999, 0.9993], ["Si", 0.1602, 0.326, 0.9989], ["Si", 0.329, 0.6637, 0.0005], ["Si", 0.3281, 0.1647, 0.0027], ["Si", 0.5006, 0.4992, 0.9991], ["Si", 0.6623, 0.8318, 0.9999], ["Si", 0.4983, 0.9986, 0.9988], ["Si", 0.6592, 0.3285, 0.9988], ["Si", 0.8281, 0.6635, 0.0013], ["Si", 0.8301, 0.1744, 0.9975], ["C", 0.1648, 0.666, 0.015], ["C", 0.3316, 0.9987, 0.0139], ["C", 0.1625, 0.1642, 0.0154], ["C", 0.3312, 0.4962, 0.0123], ["C", 0.4959, 0.8316, 0.0137], ["C", 0.4981, 0.3333, 0.0141], ["C", 0.663, 0.6649, 0.0146], ["C", 0.8299, 0.0034, 0.0119], ["C", 0.6631, 0.1662, 0.0135], ["C", 0.8302, 0.4957, 0.0128], ["C", 0.9946, 0.8318, 0.0144], ["C", 0.9984, 0.3333, 0.0136], ["Si", 0.1663, 0.6663, 0.0569], ["Si", 0.3333, 0.9995, 0.0565], ["Si", 0.1655, 0.1662, 0.057], ["Si", 0.3332, 0.4989, 0.0559], ["Si", 0.4992, 0.8333, 0.0562], ["Si", 0.5002, 0.3339, 0.0566], ["Si", 0.6655, 0.6661, 0.0567], ["Si", 0.8328, 0.0014, 0.0555], ["Si", 0.6663, 0.1667, 0.0561], ["Si", 0.8326, 0.4984, 0.0562], ["Si", 0.9989, 0.8334, 0.0566], ["Si", 0.9996, 0.3329, 0.0562], ["C", 0.1667, 0.5, 0.0706], ["C", 0.3333, 0.8333, 0.0706], ["C", 0.1667, 1.0, 0.0706], ["C", 0.3333, 0.3333, 0.0706], ["C", 0.5, 0.6667, 0.0706], ["C", 0.5, 0.1667, 0.0706], ["C", 0.6667, 0.5, 0.0706], ["C", 0.8333, 0.8333, 0.0706], ["C", 0.6667, 1.0, 0.0706], ["C", 0.8333, 0.3333, 0.0706], ["C", 0.0, 0.6667, 0.0706], ["C", 0.0, 0.1667, 0.0706], ["Si", 0.1667, 0.5, 0.1131], ["Si", 0.3333, 0.8333, 0.1131], ["Si", 0.1667, 1.0, 0.1131], ["Si", 0.3333, 0.3333, 0.1131], ["Si", 0.5, 0.6667, 0.1131], ["Si", 0.5, 0.1667, 0.1131], ["Si", 0.6667, 0.5, 0.1131], ["Si", 0.8333, 0.8333, 0.1131], ["Si", 0.6667, 1.0, 0.1131], ["Si", 0.8333, 0.3333, 0.1131], ["Si", 0.0, 0.6667, 0.1131], ["Si", 0.0, 0.1667, 0.1131], ["C", 0.1667, 0.6667, 0.1273], ["C", 0.3333, 0.0, 0.1273], ["C", 0.1667, 0.1667, 0.1273], ["C", 0.3333, 0.5, 0.1273], ["C", 0.5, 0.8333, 0.1273], ["C", 0.5, 0.3333, 0.1273], ["C", 0.6667, 0.6667, 0.1273], ["C", 0.8333, 0.0, 0.1273], ["C", 0.6667, 0.1667, 0.1273], ["C", 0.8333, 0.5, 0.1273], ["C", 0.0, 0.8333, 0.1273], ["C", 0.0, 0.3333, 0.1273], ["Si", 0.1667, 0.6667, 0.1697], ["Si", 0.3333, 0.0, 0.1697], ["Si", 0.1667, 0.1667, 0.1697], ["Si", 0.3333, 0.5, 0.1697], ["Si", 0.5, 0.8333, 0.1697], ["Si", 0.5, 0.3333, 0.1697], ["Si", 0.6667, 0.6667, 0.1697], ["Si", 0.8333, 0.0, 0.1697], ["Si", 0.6667, 0.1667, 0.1697], ["Si", 0.8333, 0.5, 0.1697], ["Si", 0.0, 0.8333, 0.1697], ["Si", 0.0, 0.3333, 0.1697], ["C", 1.0, 0.5, 0.1837], ["C", 0.1667, 0.8333, 0.1837], ["C", 0.0, 0.0, 0.1837], ["C", 0.1667, 0.3333, 0.1837], ["C", 0.3333, 0.6667, 0.1837], ["C", 0.3333, 0.1667, 0.1837], ["C", 0.5, 0.5, 0.1837], ["C", 0.6667, 0.8333, 0.1837], ["C", 0.5, 1.0, 0.1837], ["C", 0.6667, 0.3333, 0.1837], ["C", 0.8333, 0.6667, 0.1837], ["C", 0.8333, 0.1667, 0.1837], ["Si", 1.0, 0.5, 0.2262], ["Si", 0.1667, 0.8333, 0.2262], ["Si", 0.0, 0.0, 0.2262], ["Si", 0.1667, 0.3333, 0.2262], ["Si", 0.3333, 0.6667, 0.2262], ["Si", 0.3333, 0.1667, 0.2262], ["Si", 0.5, 0.5, 0.2262], ["Si", 0.6667, 0.8333, 0.2262], ["Si", 0.5, 1.0, 0.2262], ["Si", 0.6667, 0.3333, 0.2262], ["Si", 0.8333, 0.6667, 0.2262], ["Si", 0.8333, 0.1667, 0.2262], ["C", 0.1667, 0.6667, 0.2404], ["C", 0.3333, 0.0, 0.2404], ["C", 0.1667, 0.1667, 0.2404], ["C", 0.3333, 0.5, 0.2404], ["C", 0.5, 0.8333, 0.2404], ["C", 0.5, 0.3333, 0.2404], ["C", 0.6667, 0.6667, 0.2404], ["C", 0.8333, 0.0, 0.2404], ["C", 0.6667, 0.1667, 0.2404], ["C", 0.8333, 0.5, 0.2404], ["C", 0.0, 0.8333, 0.2404], ["C", 0.0, 0.3333, 0.2404], ["H", 0.1667, 0.6667, 0.2644], ["H", 0.3333, 0.0, 0.2644], ["H", 0.1667, 0.1667, 0.2644], ["H", 0.3333, 0.5, 0.2644], ["H", 0.5, 0.8333, 0.2644], ["H", 0.5, 0.3333, 0.2644], ["H", 0.6667, 0.6667, 0.2644], ["H", 0.8333, 0.0, 0.2644], ["H", 0.6667, 0.1667, 0.2644], ["H", 0.8333, 0.5, 0.2644], ["H", 0.0, 0.8333, 0.2644], ["H", 0.0, 0.3333, 0.2644], ["O", 0.5519, 0.8375, 0.7912], ["Al", 0.2647, 0.361, 0.885], ["Be", 0.9737, 0.2793, 0.7238], ["O", 0.8346, 0.5873, 0.8124], ["O", 0.6953, 0.1448, 0.9035], ["Be", 0.211, 0.1603, 0.8268], ["O", 0.0138, 0.1657, 0.7193], ["Al", 0.9723, 0.9145, 0.9003], ["O", 0.5171, 0.0493, 0.8208], ["O", 0.956, 0.387, 0.909], ["O", 0.1652, 0.7163, 0.7078], ["O", 0.8034, 0.4837, 0.8722], ["O", 0.4774, 0.1863, 0.9154], ["O", 0.5055, 0.4765, 0.6525], ["O", 0.8401, 0.2248, 0.8569], ["O", 0.966, 0.8115, 0.8679], ["Be", 0.9359, 0.9397, 0.6835], ["Al", 0.2936, 0.7795, 0.8784], ["O", 0.3107, 0.2919, 0.9181], ["Al", 0.9202, 0.4821, 0.7333], ["O", 0.0079, 0.6765, 0.9186], ["Al", 0.6964, 0.5199, 0.8411], ["Al", 0.1939, 0.5729, 0.8349], ["O", 0.8504, 0.1969, 0.65], ["Be", 0.4178, 0.3355, 0.8473], ["O", 0.3056, 0.5619, 0.8056], ["O", 0.4665, 0.9648, 0.6497], ["Al", 0.9186, 0.5051, 0.7909], ["O", 0.5479, 0.0957, 0.746], ["Al", 0.43, 0.3357, 0.7412], ["O", 0.4714, 0.8249, 0.7004], ["O", 0.0138, 0.448, 0.8159], ["O", 0.7804, 0.8453, 0.6977], ["O", 0.8449, 0.8576, 0.8129], ["Al", 0.3687, 0.7415, 0.789], ["Al", 0.3651, 0.0475, 0.7392], ["O", 0.5258, 0.3616, 0.7091], ["O", 0.686, 0.6697, 0.8598], ["Al", 0.816, 0.8519, 0.852], ["O", 0.363, 0.4468, 0.7567], ["O", 0.3489, 0.3108, 0.8128], ["O", 0.2297, 0.9027, 0.7602], ["Al", 0.463, 0.3126, 0.9419], ["O", 0.1149, 0.6241, 0.8689], ["O", 0.8305, 0.7744, 0.9202], ["O", 0.8268, 0.2158, 0.9609], ["Al", 0.5145, 0.3396, 0.6713], ["O", 0.2686, 0.5415, 0.7045], ["O", 0.3073, 0.6525, 0.9637], ["Al", 0.4071, 0.4824, 0.7959], ["O", 0.8813, 0.3405, 0.7063], ["O", 0.064, 0.162, 0.8225], ["O", 0.3248, 0.1789, 0.9657], ["O", 0.8841, 0.6758, 0.6538], ["Al", 0.7613, 0.0594, 0.8772], ["O", 0.6306, 0.8503, 0.653], ["Al", 0.2364, 0.4996, 0.7426], ["O", 0.4273, 0.4653, 0.8656], ["O", 0.806, 0.6499, 0.9647], ["Al", 0.1495, 0.6851, 0.9436], ["O", 0.5108, 0.007, 0.9623], ["Al", 0.9375, 0.0334, 0.7966], ["Be", 0.9105, 0.7113, 0.9382], ["Al", 0.1671, 0.1578, 0.945], ["O", 0.6728, 0.9185, 0.8508], ["O", 0.0152, 0.0108, 0.9631], ["O", 0.3614, 0.1661, 0.6532], ["Al", 0.9669, 0.6519, 0.8797], ["Be", 0.4725, 0.8207, 0.6645], ["O", 0.5187, 0.497, 0.9602], ["Al", 0.3133, 0.1007, 0.8922], ["O", 0.9944, 0.9988, 0.6531], ["O", 0.0193, 0.5068, 0.9626], ["O", 0.281, 0.1574, 0.7369], ["O", 0.3922, 0.017, 0.7024], ["Al", 0.6069, 0.1506, 0.9381], ["O", 0.8264, 0.1123, 0.8031], ["Al", 0.0883, 0.0676, 0.7318], ["Be", 0.316, 0.7121, 0.7121], ["Be", 0.5359, 0.997, 0.7123], ["O", 0.2612, 0.7675, 0.8179], ["O", 0.6591, 0.3076, 0.6559], ["O", 0.0517, 0.4042, 0.747], ["Be", 0.1589, 0.9672, 0.7816], ["O", 0.2975, 0.7568, 0.9168], ["Be", 0.1018, 0.462, 0.8893], ["Al", 0.6381, 0.9871, 0.8139], ["O", 0.6835, 0.0581, 0.6962], ["Al", 0.366, 0.6389, 0.9274], ["O", 0.0439, 0.0085, 0.77], ["O", 0.1709, 0.8411, 0.6528], ["Al", 0.9774, 0.27, 0.829], ["O", 0.176, 0.3567, 0.6518], ["O", 0.3818, 0.6951, 0.8621], ["O", 0.1324, 0.3893, 0.8594], ["Al", 0.0237, 0.678, 0.6781], ["O", 0.888, 0.9991, 0.8823], ["O", 0.3129, 0.951, 0.8698], ["Al", 0.848, 0.7472, 0.719], ["O", 0.1424, 0.2994, 0.9626], ["O", 0.8882, 0.6055, 0.7089], ["O", 0.562, 0.3372, 0.8376], ["Al", 0.1989, 0.5109, 0.6687], ["Al", 0.6669, 0.6893, 0.9419], ["O", 0.6271, 0.3097, 0.9608], ["O", 0.3401, 0.6715, 0.6503], ["Al", 0.7611, 0.6891, 0.7915], ["Al", 0.5182, 0.6526, 0.8715], ["O", 0.1488, 0.818, 0.9653], ["Be", 0.16, 0.7394, 0.7452], ["O", 0.0437, 0.5318, 0.655], ["O", 0.7924, 0.3766, 0.7643], ["O", 0.2252, 0.0249, 0.8134], ["Be", 0.6335, 0.2501, 0.76], ["O", 0.0193, 0.6249, 0.762], ["O", 0.6495, 0.8118, 0.964], ["O", 0.2773, 0.1991, 0.8633], ["O", 0.235, 0.485, 0.9085], ["O", 0.5348, 0.6736, 0.9126], ["Al", 0.8065, 0.3236, 0.8842], ["Al", 0.3339, 0.9564, 0.828], ["Be", 0.4922, 0.2991, 0.8051], ["Be", 0.949, 0.3573, 0.9442], ["O", 0.7799, 0.712, 0.7545], ["O", 0.1464, 0.0274, 0.9134], ["O", 0.0262, 0.9099, 0.7092], ["O", 0.519, 0.297, 0.7716], ["Al", 0.331, 0.9923, 0.6668], ["Al", 0.7637, 0.2263, 0.6786], ["O", 0.5886, 0.5665, 0.8061], ["Be", 0.6803, 0.9056, 0.6882], ["O", 0.2972, 0.6886, 0.7521]]}, "definitions": "The barrier for holes is the channel's valence edge less the insulator's, and that for electrons is the insulator's conduction edge less the channel's. By our own rule, the glass's valence edge passes over one filled level for every 20 anions, which in oxides usually puts it 0.2 to 0.7 eV under the highest, and with nitrogen can put it further. Its conduction edge passes over up to as many empty levels that are spread over fewer than ten atoms.", "run_times": ["r²SCAN and HSE06 on the channel's crystal (8 atoms): 8 s on 16 vCPUs (Intel Xeon).", "melt, quench and vibrations of the glass with PET-MAD, 6 runs (134 atoms): 1,750 to 2,989 s each on 4 vCPUs (AMD EPYC, Intel Xeon).", "r²SCAN relaxation of the glass in the DFT code, 6 runs (134 atoms): 201 to 443 s each on 16 vCPUs (AMD EPYC, Intel Xeon).", "levels of the glass in the DFT code, once with HSE06 and twice with dielectric-dependent PBE0, 6 runs (134 atoms): 182 to 799 s each on 16 vCPUs (AMD EPYC, Intel Xeon).", "melt and quench of the insulator on the channel with PET-MAD, 10 runs (300 atoms): 717 to 1,975 s each on 16 vCPUs (AMD EPYC, Intel Xeon).", "r²SCAN relaxation of the stack in the DFT code, 10 runs (396 atoms): 125 to 589 s each on 16 vCPUs (AMD EPYC, Intel Xeon)."]}